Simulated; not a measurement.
{"formula": "Rb4PmAc3O8", "space_group": "R-3m", "property": "relaxed structure and formation energy", "method": {"name": "r²SCAN", "program": "our DFT code", "known_error": "On compounds of trivalent lanthanides with 4f in the core in our tests, it missed measured volumes by 1.5% and five formation enthalpies by 0.1 eV per atom on average."}, "notes": ["A learned potential took the relaxation's first steps, and DFT finished it. No distortion of lower symmetry was looked for, except any that an order of spins or orbitals brings, so the crystal may be unstable against one.", "The values with spin–orbit coupling rest on a further run, with no atom moved. All the others leave it out. In our tests on six compounds, our DFT code and VASP differed by 0.01 eV per atom on average in the coupling's effect on the formation energy.", "The hull is built from a list of measured and predicted phases of these elements, in the same method. Most of those were relaxed by a learned potential and then loosely by DFT, which in a few left the potential's cell as it was.", "The density takes Pm's mass number as 145.", "A label such as Rb1 counts that element's sites, in the structure's order.", "The formation energy is relative to bcc Rb, double hcp Pm, fcc Ac and O₂ molecules.", "Our list of phases has no other structure of this formula, so none was compared.", "Pm is calculated as trivalent, with its 4f electrons held in the core, so their moment and levels are left out. Its PAW file is pslibrary's, regenerated with an added f projector that was set by agreement with VASP.", "Holding 4f in the core leaves false steps in formation energy from one lanthanide to the next. In our tests against measurement, and relative to La₂O₃, the sesquioxides in plain r²SCAN are bound too weakly by 0.4 eV for each Pr, 0.25 for Nd and 0.1 for Sm, and too strongly by up to 0.1 for Tb to Er and 0.2 for Tm. Gd's and Lu's, with 4f in the valence, are 0.15 and 0.2 too weak on that scale. The steps are smaller in alloys. The energy above the hull mostly cancels these steps. A frozen 4f shell overstates the lanthanides' contraction. In our r²SCAN tests against measured cells, insulators' volumes were typically 2% too large with Pr or Nd and 1 to 2% too small with Dy to Tm, against 0.5% too large with Y, La or Lu.", "Promethium and actinium have no stable isotopes, so this crystal is radioactive.", "The gap in r²SCAN is usually too narrow, but the 4f levels that are left out, above all Pr's and Tb's, can really lie inside a wide gap, and make the real one narrower still.", "With spin–orbit coupling a gap in r²SCAN is usually too narrow, so it needn't be nearer the real one than the gap without.", "Its values with spin–orbit coupling are our DFT code's without it, plus the changes that VASP finds in r²SCAN, since our DFT code can't add it with our PAW files that hold 4f electrons in the core."], "caution": "Some of these results are doubtful; see the notes after them.", "values": {"formation_energy_eV_per_atom": -2.756, "energy_above_hull_meV_per_atom": 11, "band_gap_eV": 3.46, "density_g_per_cm3": 6.51, "volume_Å3_per_atom": 20.66, "magnetic_order_without_4f_moments": "none", "formation_energy_with_spin_orbit_eV_per_atom": -2.743, "band_gap_with_spin_orbit_eV": 3.19, "dimensions_of_bonding": 3, "is_polar": false, "nearest_neighbours_Å": {"Pm–O": 2.44, "Ac–O": 2.52, "Rb–O": 3.0}, "neighbours": {"Rb1": "6 O at 3.08 Å [RbO₆ octahedron, angles 80 to 100°]", "Rb2": "6 O (4 at 3.00 and 2 at 3.01 Å) [RbO₆ octahedron, angles 75 to 105°]", "Pm": "6 O at 2.44 Å [PmO₆ octahedron, angles 83 to 97°]", "Ac": "6 O (2 at 2.52 and 4 at 2.55 Å) [AcO₆ octahedron, angles 78 to 102°]", "O1": "3 Ac at 2.52 Å and 3 Rb at 3.01 Å", "O2": "1 Pm at 2.44 Å, 2 Ac at 2.55 Å and 3 Rb (2 at 3.00 and 1 at 3.08 Å)"}, "shortest_distances_of_other_pairs_Å": {"Rb–Rb": 3.81, "Pm–Ac": 3.81, "Ac–Ac": 3.81, "Rb–Pm": 3.96, "Rb–Ac": 3.96}, "lowest_mixture_of_other_formulas": [{"formula": "RbAcO2", "space_group": "R-3m", "share_of_atoms": 0.75, "formation_energy_eV_per_atom": -2.748, "structure_is_by_analogy": true}, {"formula": "RbPmO2", "space_group": "R-3m", "share_of_atoms": 0.25, "formation_energy_eV_per_atom": -2.827, "structure_is_by_analogy": true}], "energy_above_that_mixture_meV_per_atom": 11}, "structure": {"cell": {"a": 7.618, "c": 19.726}, "sites": [["Rb", "3a", 0, 0, 0], ["Rb", "9e", 0.5, 0, 0], ["Pm", "3b", 0, 0, 0.5], ["Ac", "9d", 0.5, 0, 0.5], ["O", "6c", 0, 0, 0.2294], ["O", "18h", 0.1604, 0.8396, 0.5614]], "relaxed_in": "r²SCAN", "before_relaxation": {"source": "a calculated one from the Alexandria database", "space_group": "R-3m", "cell": {"a": 7.655, "c": 19.936}, "sites": [["Rb", "3a", 0, 0, 0], ["Rb", "9e", 0.5, 0, 0], ["Pm", "3b", 0, 0, 0.5], ["Ac", "9d", 0.5, 0, 0.5], ["O", "6c", 0, 0, 0.2287], ["O", "18h", 0.1607, 0.8393, 0.5608]]}}, "notes_on_the_results": {"notes": ["Through its 6 O, Pm shares edges with 6 Ac. Through its 6 O, Ac shares edges with 2 Pm and 4 Ac. That count leaves out Rb.", "No moments survive from a start with parallel spins.", "Whether the band gap is direct is left open, since the calculated cell is nearly 4 copies of a smaller one, whose bands it folds together.", "In VASP's r²SCAN, the gap with spin–orbit coupling is 3.20 eV, against 3.48 eV without it. Its band edges weren't searched for again with spin–orbit coupling, so its gap with that may be too wide."]}, "run_times": {"relaxation_and_ground_state": ["The learned potential PET-OMat, first guess at the structure, which DFT may not use (16 atoms): 6 s on 4 vCPUs (Intel Xeon).", "Our DFT code, r²SCAN single point, 2 runs (16 atoms): 37 s (5×5×5 k-mesh) and 43 s (3×3×3 k-mesh, spin-polarised) on 4 vCPUs (Intel Xeon).", "Our DFT code, r²SCAN relaxation (16 atoms, 3×3×3 k-mesh, 7 steps): 81 s on 4 vCPUs (Intel Xeon).", "Our DFT code, r²SCAN single point with band energies, 2 runs (16 atoms, 3×3×3 k-mesh): 20 s (bands at 3 k-points) and 39 s (bands at 39 k-points) on 4 vCPUs (Intel Xeon)."]}}